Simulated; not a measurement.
{"formula": "ZnAl2O4", "space_group": "Fd-3m", "property": "point defect", "of": {"defect": "Si on Al's site"}, "method": {"name": "HSE06 supercell at one k-point, with the atoms relaxed from where r²SCAN left them after a search in PBEsol, and corrected for its size, with r²SCAN's changes of energy in a larger supercell of 182 atoms", "program": "VASP 6.6.1, with our DFT code for the band gap and the permittivities, and pydefect 0.10.1 for the correction", "known_error": "Twenty donors' levels were 0.13 eV from measured ones on average, but the eight deeper than 0.1 eV were 0.3 off and the worst 1.2; those tests had no larger supercell and no relaxation in the hybrid."}, "notes": ["Charges from +1 to −1 were calculated, in a supercell of 84 atoms whose images lie 9.9 Å apart. There, at one mean-value k-point, away from Γ, VASP relaxed eleven defect structures with PBEsol, and then, with r²SCAN, the best at each charge that the defect held. A relaxation stops, often at its first step in the second functional, once it is predicted to gain under 4 meV more in the first or 8 meV in the second, and that gain is counted. One that runs out of steps may have up to 50 meV left. The size correction (after Kumagai and Oba) uses a static permittivity of 8.6.", "Only the nearest neighbours are listed, so longer bonds may be left out.", "The remaining notes are on the crystal's structure and ground state.", "The gap in r²SCAN is typically 20 to 30% too narrow, by our tests."], "caution": "Some of these results are doubtful; see the notes after them.", "structure": {"origin_choice": 2, "cell": {"a": 8.079}, "sites": [["Zn", "8a", 0.125, 0.125, 0.125], ["Al", "16d", 0.5, 0.5, 0.5], ["O", "32e", 0.2641, 0.2641, 0.2641]], "relaxed_in": "r²SCAN", "starting_structure": "a measured one from the Crystallography Open Database"}, "values": {"host_band_gap_eV": 5.99, "stable_charges": [1, 0], "transition_levels": [{"charges": "+1/0", "above_valence_band_eV": 5.92, "below_conduction_band_eV": 0.07, "kind": "shallow donor"}]}, "ground_state": {"method": "r²SCAN", "program": "our DFT code", "energy_above_hull_meV_per_atom": 0, "magnetic_order": "none"}, "notes_on_the_results": {"notes": ["VASP then relaxed the perfect cell and three of the defect's structures in HSE06, on the same lattice. The perfect cell's atoms hardly moved. The valence-band top is the perfect cell's highest level, moved by r²SCAN's step from its k-point to the true top, and the gap of 6.0 eV is HSE06's by our DFT code.", "With r²SCAN, VASP also relaxed the states that are stable or nearly so in a larger supercell, of 182 atoms whose images lie 12.8 Å apart, and corrected them likewise. That changed their energies by −0.02 eV at +1. HSE06 wasn't run in that cell, and its energies at those charges are given the same changes.", "As the Fermi level rises through the gap, the defect's charge goes from +1 to 0. (+1/0) is shallow: no deeper state of its electron was found, and a hydrogen-like model with a calculated band mass of 0.37 free-electron masses binds it by roughly 0.069 eV. No negative state was found to be stable in the gap.", "Counting from the valence-band top, the study from r²SCAN's energies, in the same gap, has (+1/0) shallow, about 0.069 eV from the conduction-band bottom by a hydrogen-like model.", "At a charge of +1, it has 6 O at 1.81 Å, where Al had 6 O at 1.91 Å.", "In HSE06 some of the charge is in a band at a charge of 0, so that state is left out.", "The defect's own relaxation in HSE06 gained 0.01 eV at +1 and 0.03 eV at −1.", "At a charge of −1 the extra electrons spread widely from each of the search's usual starting structures that settled in PBEsol, whose conduction band lies too low. So three distorted starting structures were relaxed again at a k-point where that band lies 0.92 eV higher. The lowest structure that kept those electrons localised was relaxed in r²SCAN at the usual k-point, and kept them there too.", "These further numbers aren't settled. A state at a charge of 0 isn't counted, since some of the charge is in a band. If it is counted, then by HSE06's own states, at +1, 0 and −1, (+1/0) lies 0.30 eV inside the conduction band. The energy of so spread an electron depends on the cell. At its one k-point, the perfect crystal's lowest empty level lies 0.79 eV above the conduction-band bottom, and the electron gains up to 0.17 eV by exchange with itself.", "A shallow level's depth isn't the hybrid's own, since the model takes its mass and permittivity from the study in r²SCAN. HSE06 often makes so wide a gap too narrow, by a few tenths of an eV or, in the widest, by over 2 eV, so levels may lie further from one edge or both than is given, and one just inside the true gap may be missed."]}, "run_times": {"this_property": ["Our DFT code, r²SCAN single point (14 atoms, 4×4×4 k-mesh): 7 s on 4 vCPUs (Intel Xeon Platinum 8488C).", "Our DFT code, HSE06 single point (14 atoms, 4×4×4 k-mesh): 12 s on 16 vCPUs (AMD EPYC).", "Our DFT code, r²SCAN single point with band energies (14 atoms, 5×5×5 k-mesh, bands at 4 k-points): 7 s on 4 vCPUs (AMD EPYC).", "Our DFT code, r²SCAN DFPT Γ-point phonons, permittivity and Born charges with their ground state (14 atoms, 4×4×4 k-mesh, further k-points of its own for the field's response): 27 s on 4 vCPUs (Intel Xeon 6975P-C).", "pydefect, finite-size charge corrections, 15 runs: 2 to 3 s each on 4 vCPUs, summing to 36 s.", "Its runs, timed or not, include those on the perfect crystal, and the semilocal search for the defect's structures."]}}